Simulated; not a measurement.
{"material": "amorphous Hf₆₈Ta₃₂ oxide", "family": "amorphous high-κ oxides", "design": {"base": "Hf", "second": "Ta", "second_percent": 32, "third": null, "third_percent": 0, "fourth": null, "fourth_percent": 0, "nitrogen": 0}, "nominal_atomic_percent": {"Hf": 21.52, "O": 68.35, "Ta": 10.13}, "method": "One cell of this glass, which learned potentials quenched from the melt and DFT then relaxed. One cell's values scatter about the glass's. Springs kept the hot anions from pairing. So fast a quench leaves more disorder than a real glass has, and the composition may really crystallise or unmix. VASP then calculated the cells in r²SCAN+rVV10 at one k-point, without spin. A cell counts as relaxed if no force is over 0.15 eV/Å. A learned potential proposes how the ions follow a strain or a field, and directions in which it slides are pinned. That can leave one cell's modulus a fifth too high. The moduli are Voigt's averages, an upper bound. Neighbours are counted within 1.32 times the cation's usual distance to its three nearest anions, and their means are over the cations. The mean bond length averages each kind of bond's median. The formation energy is from the elements' crystals and molecules, whose runs had their own cutoff and k-meshes, with no correction. The electrons' responses are plain r²SCAN's. The spectrum is of independent electrons on a finer mesh, with the empty bands raised by HSE06's shift. Tauc's line is fitted where α is 30,000 to 200,000 per cm, and no gap is given where it ends well below the cells' lowest transitions. The index is at 633 nm, from ε∞ in a finite field, with that spectrum's dispersion.", "check_against_measurements": {"summary": "Against measurements on dense films and bulk glasses of oxides and oxynitrides, this method's mean error, and its root-mean-square error in a change, were: density 1% low and 5% (45 cases); Young's modulus 18% low and 21% (29 cases); index 1% high and 3% (34 cases); dielectric constant κ 3% low and 37% (76 cases); Tauc gap 13% low and 23% (31 cases, and 1 with no value). Over amorphous materials of all sorts, they were 1% high and 2% for 50 bond lengths, and 1% high and 13% for 53 coordination numbers. No formation energy or thermal conductivity was compared.", "properties": {"density": {"bar": "met", "least_change_taken_as_resolved": "12%"}, "Young's modulus": {"bar": "missed, with an error in a change of 21% (23% among films), against a bar of 11% and 64% for predicting no change", "least_change_taken_as_resolved": "26%"}, "refractive index": {"bar": "missed, with an error in a change of 4.1% among films, against a bar of 3.5% and 19% for predicting no change", "least_change_taken_as_resolved": "7%"}, "dielectric constant κ": {"bar": "missed, with an error in a change of 37% (45% among films), against a bar of 15% and 90% for predicting no change", "least_change_taken_as_resolved": "57%"}, "Tauc gap": {"bar": "missed, with an error in a change of 23%, against a bar of 9% and 39% for predicting no change", "least_change_taken_as_resolved": "26%"}, "mean bond length": {"bar": "missed, with an error in a change of 2.7% among films, against a bar of 2% and 22% for predicting no change", "least_change_taken_as_resolved": "4%"}, "mean coordination number": {"bar": "missed, with an error in a change of 13% (15% among films), against a bar of 10% and 69% for predicting no change", "least_change_taken_as_resolved": "17%"}}}, "atoms_in_the_cell": {"Hf": 21, "O": 67, "Ta": 10}, "density_g_per_cm3": 8.659, "youngs_modulus_gpa": 122.282, "mean_coordination": 5.968, "mean_bond_length_angstrom": 2.067, "formation_energy_ev_per_atom": -3.476, "static_dielectric_constant": 17.949, "refractive_index": 2.077, "tauc_gap_ev": 4.915, "bulk_modulus_gpa": 84.252, "shear_modulus_gpa": 48.598, "electronic_dielectric_constant": 4.173, "hse06_gap_between_levels_at_gamma_ev": 4.963, "failures": [], "structure_from_the_learned_potential": {"cubic_cell_side_angstrom": 10.838, "positions_angstrom": {"Hf": [[6.015, 1.463, 6.391], [4.688, 10.153, 3.659], [10.38, 5.321, 7.207], [3.524, 7.379, 0.412], [10.114, 3.231, 4.061], [0.684, 6.01, 10.19], [2.985, 0.566, 1.053], [7.276, 9.245, 6.903], [4.579, 10.46, 8.819], [7.479, 4.036, 8.858], [9.434, 0.939, 2.101], [1.157, 0.493, 4.163], [0.624, 8.749, 1.368], [6.263, 9.811, 0.697], [9.855, 6.017, 2.522], [2.027, 3.888, 1.483], [8.243, 7.454, 9.607], [0.239, 2.307, 9.845], [6.744, 6.552, 2.055], [2.521, 7.507, 7.952], [4.33, 4.446, 4.288]], "O": [[0.511, 4.105, 5.793], [5.673, 10.352, 7.152], [7.818, 0.316, 6.199], [2.47, 2.983, 8.549], [3.197, 6.06, 3.993], [0.891, 9.446, 4.792], [4.623, 9.137, 10.559], [9.828, 1.207, 0.158], [6.334, 8.927, 5.097], [3.511, 8.86, 4.559], [8.88, 8.916, 5.443], [8.157, 10.69, 3.28], [6.147, 8.798, 2.618], [4.061, 6.755, 6.807], [6.623, 10.681, 9.626], [7.514, 2.219, 7.756], [8.983, 5.075, 4.261], [8.223, 5.482, 1.435], [3.218, 9.331, 8.061], [0.414, 7.427, 3.237], [1.826, 7.676, 10.034], [2.567, 8.149, 2.124], [2.236, 5.762, 0.805], [6.985, 5.875, 9.451], [0.972, 0.485, 9.194], [8.466, 4.66, 7.18], [0.613, 8.566, 7.98], [6.541, 5.92, 6.382], [4.042, 6.679, 9.308], [7.375, 8.091, 0.451], [6.243, 5.348, 3.75], [8.426, 7.496, 3.056], [8.52, 2.899, 5.509], [5.26, 0.798, 4.708], [3.699, 3.696, 0.08], [3.398, 3.474, 2.91], [4.91, 0.051, 1.758], [4.632, 1.602, 7.832], [7.614, 0.578, 0.935], [6.359, 2.616, 10.033], [1.578, 7.427, 5.971], [8.833, 8.814, 8.218], [1.287, 5.68, 8.211], [5.315, 4.302, 8.349], [10.334, 1.413, 5.143], [4.016, 1.086, 10.178], [1.908, 9.978, 0.478], [2.84, 0.272, 3.121], [6.458, 7.943, 8.273], [10.463, 6.955, 0.816], [10.774, 10.222, 2.51], [8.784, 2.642, 2.767], [10.718, 2.618, 7.754], [0.42, 1.892, 2.915], [10.103, 9.19, 10.549], [9.116, 0.589, 8.69], [10.382, 10.506, 6.882], [2.042, 1.449, 5.778], [3.281, 3.929, 5.94], [5.915, 3.391, 5.4], [0.54, 4.092, 10.688], [5.024, 6.392, 1.187], [8.924, 3.088, 9.813], [9.708, 6.094, 9.128], [1.721, 2.045, 0.593], [9.947, 6.885, 6.236], [0.357, 4.511, 2.712]], "Ta": [[1.876, 3.019, 6.7], [2.211, 7.612, 4.092], [4.296, 2.91, 9.407], [7.419, 4.617, 5.335], [7.877, 1.344, 10.046], [7.773, 9.035, 3.889], [5.399, 6.3, 7.993], [10.549, 10.023, 8.93], [10.729, 8.641, 6.172], [9.269, 1.459, 6.758]]}}, "structure_relaxed_by_dft": {"cubic_cell_side_angstrom": 10.833, "positions_angstrom": {"Hf": [[6.019, 1.468, 6.397], [4.696, 10.153, 3.667], [10.363, 5.293, 7.217], [3.519, 7.393, 0.393], [10.12, 3.235, 4.062], [0.682, 6.012, 10.186], [2.992, 0.585, 1.079], [7.266, 9.236, 6.897], [4.557, 10.456, 8.811], [7.473, 4.035, 8.877], [9.431, 0.938, 2.11], [1.158, 0.492, 4.169], [0.629, 8.749, 1.36], [6.262, 9.799, 0.691], [9.849, 6.017, 2.518], [2.015, 3.895, 1.477], [8.23, 7.449, 9.602], [0.243, 2.309, 9.845], [6.737, 6.54, 2.041], [2.514, 7.491, 7.932], [4.335, 4.433, 4.27]], "O": [[0.507, 4.096, 5.787], [5.684, 10.361, 7.168], [7.815, 0.313, 6.199], [2.466, 2.99, 8.564], [3.194, 6.04, 3.989], [0.899, 9.436, 4.787], [4.63, 9.13, 10.531], [9.816, 1.218, 0.166], [6.312, 8.956, 5.095], [3.525, 8.839, 4.55], [8.864, 8.9, 5.445], [8.164, 10.681, 3.287], [6.144, 8.788, 2.614], [4.053, 6.737, 6.789], [6.613, 10.689, 9.628], [7.504, 2.218, 7.769], [8.983, 5.069, 4.252], [8.224, 5.474, 1.418], [3.213, 9.317, 8.033], [0.41, 7.43, 3.22], [1.81, 7.687, 10.02], [2.569, 8.149, 2.117], [2.237, 5.767, 0.789], [6.972, 5.88, 9.448], [0.976, 0.492, 9.177], [8.439, 4.652, 7.186], [0.614, 8.558, 7.963], [6.554, 5.957, 6.364], [4.031, 6.685, 9.292], [7.373, 8.081, 0.455], [6.234, 5.333, 3.734], [8.413, 7.466, 3.066], [8.517, 2.895, 5.52], [5.272, 0.81, 4.707], [3.69, 3.691, 0.085], [3.395, 3.457, 2.897], [4.917, 0.039, 1.757], [4.612, 1.607, 7.824], [7.624, 0.546, 0.943], [6.359, 2.62, 10.048], [1.574, 7.413, 5.958], [8.831, 8.822, 8.226], [1.282, 5.671, 8.204], [5.315, 4.304, 8.345], [10.325, 1.403, 5.132], [4.013, 1.085, 10.182], [1.934, 9.98, 0.486], [2.85, 0.274, 3.138], [6.457, 7.944, 8.277], [10.45, 6.957, 0.806], [10.788, 10.228, 2.508], [8.778, 2.642, 2.775], [10.71, 2.638, 7.752], [0.432, 1.897, 2.924], [10.099, 9.208, 10.558], [9.124, 0.599, 8.69], [10.369, 10.499, 6.876], [2.034, 1.443, 5.791], [3.286, 3.924, 5.926], [5.914, 3.399, 5.416], [0.534, 4.093, 10.685], [5.014, 6.405, 1.178], [8.928, 3.09, 9.812], [9.693, 6.092, 9.115], [1.705, 2.043, 0.603], [9.948, 6.86, 6.235], [0.361, 4.514, 2.717]], "Ta": [[1.881, 3.022, 6.71], [2.217, 7.603, 4.079], [4.303, 2.901, 9.409], [7.418, 4.618, 5.336], [7.882, 1.342, 10.053], [7.756, 9.021, 3.878], [5.398, 6.293, 7.981], [10.553, 10.012, 8.923], [10.716, 8.624, 6.156], [9.266, 1.451, 6.756]]}}, "run_times": ["melt and quench on the learned potential PET-MAD-S 1.6 (with VASP's single points, to correct its pressure), 6 runs (98 to 101 atoms): 4,919 to 7,669 s each on 4 vCPUs (AMD EPYC).", "r²SCAN+rVV10 relaxation in VASP, 6 runs (98 to 101 atoms): 332 to 3,121 s each on 16 vCPUs (AMD EPYC).", "r²SCAN response to a field in VASP, 4 runs (98 to 101 atoms): 885 to 1,856 s each on 16 vCPUs (AMD EPYC, Intel Xeon).", "r²SCAN+rVV10 force constants in VASP, 4 runs (98 to 101 atoms): 463 to 893 s each on 16 vCPUs (AMD EPYC, Intel Xeon).", "r²SCAN+rVV10 elastic constants in VASP, 6 runs (98 to 101 atoms): 761 to 1,374 s each on 16 vCPUs (AMD EPYC, Intel Xeon).", "HSE06 levels in VASP, 4 runs (98 to 101 atoms): 198 to 486 s each on 16 vCPUs (AMD EPYC).", "r²SCAN optical spectrum in VASP, 4 runs (98 to 101 atoms): 645 to 1,110 s each on 16 vCPUs (AMD EPYC, Intel Xeon)."]}